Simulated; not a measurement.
{"material": "amorphous TiO₂", "defect": "W in place of Ti", "method": "These results are calculated by density functional theory, in the hybrid HSE06 unless a key names another functional. The film is modelled by 6 periodic cells, with no surface, which were chosen from 8 for a low energy and a wide gap. First the learned potential PET-MAD-S 1.6 quenched them from the melt at about 50 K/ps, with springs to keep hot anions from pairing. r²SCAN then aged each by keeping whichever of over 100 local disturbances lowered it, and r²SCAN+rVV10 relaxed it to zero stress. Plain r²SCAN then relaxed its atoms once more. Each site is a random Ti atom of a cell. The film only relaxes about the defect, and isn't melted or annealed with it, so an impurity that was there during growth may be bonded otherwise. Our plane-wave PAW DFT code relaxed each charge at fixed volume and spin, first in r²SCAN (500 eV) from distorted starts and from the neighbouring charges' structures, and then in HSE06 (450 eV) from the best of those, at Γ. Spin–orbit coupling and zero-point motion are left out. Charged cells have Kumagai and Oba's correction, and vertical levels that of Gake et al., both in our own code, with the film's dielectric constants from perturbation theory in r²SCAN, at Γ in one to three of its cells.", "known_error": "In our tests, mostly on vacancies, H and main-group guests in oxides and nitrides, a site's thermodynamic level in HSE06 moved by 0.05 eV in VASP at the same structures (root mean square), by 0.2 in a cell four times as large, and by 0.2 with 60% more starts, which moved a mean of six sites by 0.1. Most hardly moved, and a few by 1 eV or more. Those starts moved HSE06's vertical levels by 0.4 eV, and formation energies in both HSE06 and r²SCAN by 0.2, apart from two sites in Si₃N₄. Where we compared them, HSE06's gaps of such cells lay from about 1.5 eV under measured ones (SiO₂ and AlN) to about 1 over (Nb₂O₅), so whether a level near an edge is in a real film's gap isn't settled.", "check_against_measurements": "In HSE06, eleven vertical levels in amorphous oxides were 0.9 eV from measured absorption, photoemission and detrapping energies (root mean square), which misses our bar of 0.6, though an absorption also has the attraction that these leave out. The error in a change was 1.2 eV, against 2.1 for predicting none. HSE06's thermodynamic levels in two silicate glasses failed against redox potentials in melts: under 80% of pairs were in order, and changes were worse than predicting none. A melt compensates each charge and these cells don't, and the errors follow the defect's charge, by about 1 eV for each unit.", "definitions": "A level is the Fermi level at which two relaxed charges are equal in energy, whatever barrier lies between them. A vertical level keeps the atoms of its first charge, and has no attraction between electron and hole. Each method's edges are its own highest filled and lowest empty levels of the same cell with nothing added. They can be tail states, and they and the film's own traps can lie on the miscoordinated atoms that a fast quench leaves. U is the level at which a charge gains an electron less that at which it loses one. It is given only at sites where every carrier is on or beside the defect, and the spin on the W changes in both steps with no bond between anions made or broken, so its mean needn't be the difference of the mean levels. A carrier counts as spread if under about half of it lies in a sphere of 15 atoms' volume. So small a cell can't hold a shallow, hydrogen-like state. A state with no unpaired electron is spin-restricted. Each method has its own state of each charge, which is the lowest that it found, except that one with a spread carrier has to be 0.7 eV lower to count, and one with a carrier trapped elsewhere 0.5 eV. Charges that weren't tried can be lower, as the film itself can trap further carriers. A bond is any contact within 0.45 Å of the covalent radii's sum that no third atom bridges at over 80°. Formation energies have the Fermi level at the method's own valence edge, and exchange atoms with bcc W and ω-Ti. They leave out what the glass itself gained, where undoing the defect shows a gain. If the W held all the change, its formal valence would be the charge plus 4. An atom's spin or share is that in its Voronoi cell.", "charges_tried": ["+2", "+1", "0", "−1"], "site": "4 of 6", "place_angstrom": [2.43, 9.41, 3.56], "bonds_of_the_Ti_that_was_there_in_r2scan": "O at 1.79, O at 1.82, O at 1.86, O at 1.88, O at 2.63 Å", "the_host_cells_atoms_by_number_of_bonds_in_r2scan": {"O": {"2": 16, "3": 46, "4": 10}, "Ti": {"4": 2, "5": 7, "6": 22, "7": 5}}, "structure_before_relaxing_made_from_the_r2scan_host": {"lattice_angstrom": [[10.589, 0.21, 0.247], [0.209, 10.843, 0.093], [0.248, 0.098, 10.787]], "positions_angstrom": {"O1": [4.36, 4.48, 0.69], "O2": [4.4, 3.55, 3.91], "O3": [6.6, 5.68, 9.8], "O4": [8.26, 1.69, 6.59], "O5": [0.23, 1.23, 9.55], "O6": [7.53, 3.65, 0.26], "O7": [5.27, 7.75, 9.95], "O8": [6.3, 8.4, 4.4], "O9": [2.71, 1.0, 9.96], "O10": [9.65, 1.86, 1.42], "O11": [5.15, 6.38, 3.42], "O12": [9.17, 4.1, 5.79], "O13": [9.73, 1.47, 4.36], "O14": [2.16, 7.64, 7.29], "O15": [6.7, 1.44, 4.33], "O16": [5.92, 8.26, 1.43], "O17": [1.65, 4.91, 0.65], "O18": [1.21, 3.0, 5.16], "O19": [9.97, 8.36, 7.82], "O20": [5.02, 11.01, 8.32], "O21": [1.53, 2.36, 2.55], "O22": [9.52, 4.67, 0.93], "O23": [6.15, 6.33, 6.13], "O24": [5.36, 10.74, 5.59], "O25": [3.48, 8.51, 4.7], "O26": [8.58, 3.46, 3.26], "O27": [1.55, 10.95, 1.4], "O28": [8.72, 2.81, 9.04], "O29": [8.7, 8.13, 2.75], "O30": [2.65, 4.91, 3.05], "O31": [4.94, 8.17, 7.07], "O32": [1.84, 6.01, 9.26], "O33": [10.25, 10.26, 3.14], "O34": [4.23, 5.68, 8.46], "O35": [10.91, 2.48, 7.53], "O36": [5.1, 2.55, 6.89], "O37": [10.17, 9.68, 0.49], "O38": [9.34, 7.13, 9.93], "O39": [0.26, 6.91, 0.8], "O40": [6.67, 3.71, 5.25], "O41": [6.74, 1.2, 0.63], "O42": [2.88, 9.31, 10.65], "O43": [2.73, 1.71, 7.47], "O44": [11.11, 8.79, 5.41], "O45": [5.82, 2.89, 9.52], "O46": [7.45, 5.16, 7.65], "O47": [3.3, 1.69, 4.91], "O48": [8.9, 10.67, 8.82], "O49": [8.42, 9.99, 5.31], "O50": [7.3, 6.3, 1.31], "O51": [4.2, 1.84, 1.37], "O52": [4.95, 10.31, 0.23], "O53": [2.67, 10.22, 6.71], "O54": [0.58, 3.67, 9.79], "O55": [10.02, 5.3, 8.28], "O56": [1.89, 4.13, 7.5], "O57": [6.98, 10.3, 2.7], "O58": [10.8, 6.26, 3.55], "O59": [3.26, 3.32, 9.47], "O60": [7.68, 5.84, 3.73], "O61": [0.97, 5.72, 5.89], "O62": [1.43, 8.18, 2.59], "O63": [10.82, 11.07, 6.74], "O64": [1.62, 10.93, 4.31], "O65": [6.15, 3.85, 2.23], "O66": [8.93, 6.74, 6.02], "O67": [0.88, 9.55, 8.85], "O68": [3.35, 6.85, 1.35], "O69": [7.35, 7.69, 8.48], "O70": [3.64, 5.91, 5.79], "O71": [7.95, 9.17, 10.67], "O72": [3.68, 9.83, 2.31], "Ti73": [6.67, 10.25, 0.93], "Ti74": [4.72, 7.19, 5.14], "Ti75": [4.5, 4.93, 2.55], "Ti76": [3.33, 4.97, 10.17], "Ti77": [9.33, 1.34, 7.91], "Ti78": [10.54, 7.0, 5.12], "Ti79": [0.19, 1.1, 2.45], "Ti80": [3.29, 0.39, 0.86], "Ti81": [7.06, 7.41, 10.6], "Ti82": [7.59, 5.26, 5.56], "Ti83": [10.26, 8.7, 2.05], "Ti84": [9.67, 3.01, 10.75], "Ti85": [5.87, 6.61, 8.03], "Ti86": [2.47, 3.14, 3.86], "Ti87": [4.48, 9.92, 6.96], "Ti88": [1.69, 1.22, 5.97], "Ti89": [2.62, 5.83, 7.33], "Ti90": [1.63, 6.22, 1.99], "Ti91": [8.24, 2.57, 4.84], "Ti92": [4.11, 8.37, 0.59], "Ti93": [1.15, 9.03, 7.07], "Ti94": [7.24, 4.03, 9.18], "Ti95": [5.74, 2.72, 0.76], "Ti96": [8.95, 6.79, 8.0], "Ti97": [1.48, 10.5, 10.35], "Ti98": [6.82, 10.24, 4.49], "Ti99": [10.8, 4.31, 6.84], "Ti100": [9.6, 9.2, 9.55], "Ti101": [10.9, 5.87, 10.48], "Ti102": [1.59, 2.42, 8.87], "Ti103": [5.2, 2.29, 5.07], "Ti104": [4.44, 1.93, 8.4], "Ti105": [7.01, 7.44, 2.92], "Ti106": [10.11, 10.49, 5.02], "Ti107": [7.96, 4.62, 2.05], "W108": [2.43, 9.41, 3.56]}}, "gap_in_hse06_ev": 4.23, "gap_in_r2scan_ev": 2.96, "levels": [{"charges": "+2/+1", "above_valence_edge_in_hse06_ev": 3.39, "below_conduction_edge_in_hse06_ev": 0.85, "above_valence_edge_in_r2scan_ev": 2.82, "notes_on_hse06": ["Here a carrier lies mainly on the film's atoms beyond the defect's first neighbours at charge +1, in a trap that the film has anyway or that the defect made."]}, {"charges": "+1/0", "above_valence_edge_in_hse06_ev": 3.61, "below_conduction_edge_in_hse06_ev": 0.62, "above_valence_edge_in_r2scan_ev": 2.95, "notes_on_hse06": ["Here a carrier lies mainly on the film's atoms beyond the defect's first neighbours at charge +1 and 0, in a trap that the film has anyway or that the defect made."]}, {"charges": "0/−1", "above_valence_edge_in_hse06_ev": 3.71, "below_conduction_edge_in_hse06_ev": 0.53, "above_valence_edge_in_r2scan_ev": 3.06, "notes_on_hse06": ["Here a carrier lies mainly on the film's atoms beyond the defect's first neighbours at charge 0 and −1, in a trap that the film has anyway or that the defect made."]}], "states_in_hse06": [{"charge": "+2", "unpaired_electrons": 0, "lowest_of_the_charges_tried_at_fermi_levels": "below 3.39 eV", "formation_energy_in_r2scan_ev": -1.51, "correction_included_in_hse06_ev": 0.36, "bonds_of_the_added_W": "O at 1.77, O at 1.77, O at 1.82, O at 1.88, O at 2.28, O at 2.38 Å", "unpaired_electrons_tried_in_either_method": [0], "starts": {"HSE06": 1, "r²SCAN": 6}, "largest_force_ev_per_angstrom": 0.025, "relaxed_positions_of_atoms_that_moved_over_0.15_angstrom": {"O7": [5.32, 7.84, 9.68], "O9": [2.59, 1.05, 10.09], "O13": [9.62, 1.3, 4.23], "O16": [5.82, 8.08, 1.3], "O25": [3.26, 8.55, 4.56], "O27": [1.61, 10.88, 1.59], "O29": [8.55, 8.21, 2.61], "O33": [10.66, 9.89, 3.34], "O37": [10.2, 9.59, 0.6], "O44": [11.1, 8.77, 5.58], "O58": [10.78, 6.85, 3.41], "O61": [0.91, 5.64, 5.72], "O62": [1.87, 8.18, 2.27], "O68": [3.28, 6.66, 0.77], "O72": [3.75, 10.24, 2.65], "Ti83": [10.21, 8.45, 2.15], "Ti90": [1.75, 6.2, 1.81], "Ti92": [4.18, 8.28, 0.28], "Ti105": [6.89, 7.35, 2.88], "W108": [2.32, 9.52, 3.42]}}, {"charge": "+1", "unpaired_electrons": 1, "carriers": "some trapped elsewhere in the film", "lowest_of_the_charges_tried_at_fermi_levels": "above 3.39 eV and below 3.61 eV", "formation_energy_in_r2scan_ev": 1.31, "correction_included_in_hse06_ev": 0.16, "bonds_of_the_added_W": "O at 1.77, O at 1.77, O at 1.82, O at 1.87, O at 2.27, O at 2.36 Å", "atoms_with_most_spin": [{"atom": "Ti88", "spin": 0.85, "from_the_added_atom_angstrom": 3.7, "bonds": "O at 1.98, O at 2.06, O at 2.07, O at 2.11, O at 2.16, O at 2.19, O at 2.22 Å"}], "unpaired_electrons_tried_in_either_method": [1], "starts": {"HSE06": 2, "r²SCAN": 7}, "largest_force_ev_per_angstrom": 0.025, "relaxed_positions_of_atoms_that_moved_over_0.15_angstrom": {"O7": [5.31, 7.84, 9.69], "O9": [2.56, 1.05, 10.11], "O13": [9.64, 1.3, 4.24], "O16": [5.82, 8.1, 1.31], "O25": [3.24, 8.52, 4.54], "O27": [1.6, 10.86, 1.6], "O29": [8.54, 8.21, 2.6], "O33": [10.65, 9.86, 3.35], "O37": [10.18, 9.59, 0.61], "O38": [9.19, 7.08, 9.98], "O44": [11.11, 8.76, 5.58], "O57": [6.83, 10.33, 2.68], "O58": [10.79, 6.82, 3.42], "O62": [1.84, 8.16, 2.24], "O68": [3.29, 6.66, 0.78], "O72": [3.74, 10.19, 2.62], "Ti83": [10.21, 8.43, 2.14], "Ti90": [1.73, 6.18, 1.8], "Ti92": [4.16, 8.29, 0.29], "Ti105": [6.89, 7.36, 2.87], "W108": [2.3, 9.5, 3.4]}}, {"charge": "0", "unpaired_electrons": 2, "carriers": "some trapped elsewhere in the film", "lowest_of_the_charges_tried_at_fermi_levels": "above 3.61 eV and below 3.71 eV", "formation_energy_in_r2scan_ev": 4.25, "bonds_of_the_added_W": "O at 1.77, O at 1.77, O at 1.83, O at 1.87, O at 2.27, O at 2.35 Å", "atoms_with_most_spin": [{"atom": "Ti88", "spin": 0.85, "from_the_added_atom_angstrom": 3.7, "bonds": "O at 1.97, O at 2.07, O at 2.07, O at 2.12, O at 2.15, O at 2.19, O at 2.22 Å"}, {"atom": "Ti94", "spin": 0.81, "from_the_added_atom_angstrom": 8.8, "bonds": "O at 1.93, O at 1.96, O at 1.97, O at 1.98, O at 2.11 Å"}], "other_minima": [{"uncorrected_energy_over_this_in_hse06_ev": 0.08, "unpaired_electrons": 2}, {"uncorrected_energy_over_this_in_hse06_ev": 0.89, "unpaired_electrons": 0}, {"uncorrected_energy_over_this_in_hse06_ev": 0.96, "unpaired_electrons": 0, "carriers": "on or beside the defect"}], "unpaired_electrons_tried_in_either_method": [0, 2], "starts": {"HSE06": 4, "r²SCAN": 11}, "largest_force_ev_per_angstrom": 0.035, "relaxed_positions_of_atoms_that_moved_over_0.15_angstrom": {"O6": [7.54, 3.52, 0.34], "O7": [5.3, 7.86, 9.67], "O9": [2.6, 1.05, 10.12], "O13": [9.64, 1.31, 4.25], "O16": [5.83, 8.1, 1.3], "O25": [3.23, 8.52, 4.54], "O27": [1.62, 10.85, 1.6], "O29": [8.55, 8.22, 2.59], "O33": [10.64, 9.89, 3.33], "O37": [10.19, 9.59, 0.6], "O38": [9.2, 7.08, 9.94], "O46": [7.47, 5.31, 7.6], "O57": [6.83, 10.33, 2.7], "O58": [10.78, 6.81, 3.41], "O62": [1.82, 8.17, 2.24], "O68": [3.29, 6.66, 0.79], "O72": [3.74, 10.17, 2.63], "Ti83": [10.22, 8.44, 2.11], "Ti90": [1.73, 6.17, 1.79], "Ti92": [4.16, 8.29, 0.27], "W108": [2.3, 9.5, 3.4]}}, {"charge": "−1", "unpaired_electrons": 3, "carriers": "some trapped elsewhere in the film", "lowest_of_the_charges_tried_at_fermi_levels": "above 3.71 eV", "formation_energy_in_r2scan_ev": 7.32, "correction_included_in_hse06_ev": -0.05, "bonds_of_the_added_W": "O at 1.75, O at 1.78, O at 1.84, O at 1.88, O at 2.23, O at 2.31 Å", "atoms_with_most_spin": [{"atom": "Ti88", "spin": 0.86, "from_the_added_atom_angstrom": 3.8, "bonds": "O at 1.97, O at 2.06, O at 2.07, O at 2.12, O at 2.14, O at 2.19, O at 2.23 Å"}, {"atom": "Ti74", "spin": 0.82, "from_the_added_atom_angstrom": 3.8, "bonds": "O at 1.87, O at 1.98, O at 2.06, O at 2.08, O at 2.12, O at 2.17 Å"}, {"atom": "Ti94", "spin": 0.81, "from_the_added_atom_angstrom": 8.8, "bonds": "O at 1.93, O at 1.96, O at 1.96, O at 1.97, O at 2.10 Å"}], "other_minima": [{"uncorrected_energy_over_this_in_hse06_ev": 0.0, "unpaired_electrons": 1}], "unpaired_electrons_tried_in_either_method": [1, 3], "starts": {"HSE06": 4, "r²SCAN": 12}, "largest_force_ev_per_angstrom": 0.017, "relaxed_positions_of_atoms_that_moved_over_0.15_angstrom": {"O2": [4.38, 3.7, 3.97], "O6": [7.54, 3.51, 0.34], "O7": [5.31, 7.86, 9.71], "O9": [2.61, 1.05, 10.11], "O11": [5.1, 6.41, 3.23], "O13": [9.63, 1.32, 4.26], "O16": [5.85, 8.12, 1.29], "O25": [3.13, 8.49, 4.47], "O27": [1.62, 10.87, 1.59], "O29": [8.54, 8.23, 2.59], "O33": [10.63, 9.91, 3.33], "O46": [7.5, 5.3, 7.63], "O57": [6.81, 10.35, 2.7], "O58": [10.77, 6.81, 3.42], "O62": [1.76, 8.18, 2.18], "O68": [3.29, 6.67, 0.8], "O72": [3.73, 10.16, 2.59], "Ti83": [10.21, 8.43, 2.11], "Ti90": [1.72, 6.18, 1.79], "Ti92": [4.16, 8.3, 0.29], "Ti101": [10.87, 5.76, 10.37], "Ti105": [6.87, 7.34, 2.86], "W108": [2.25, 9.51, 3.35]}}]}